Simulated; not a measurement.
{"formula": "Ac2RhBr", "space_group": "R-3m", "property": "electric field gradients and quadrupole couplings", "method": {"name": "r²SCAN+rVV10", "program": "dft", "known_error": "In our tests on 74 crystals, 83 quadrupole couplings of various elements lay typically 10% from the measured ones, and within 25% four times in five, though small ones can be far off."}, "notes": ["The gradients are for atoms at rest. Vzz is the tensor's principal value of largest size. A coupling is the size of eQVzz/h, for the isotope's tabulated quadrupole moment Q (Stone, IAEA, INDC(NDS)-0833, 2021).", "We haven't compared a gradient at Ac with measurement, so the known error doesn't cover it.", "The values leave out spin–orbit coupling."], "caution": "Some of these results are doubtful; see the notes after them.", "values": {"sites": {"Ac": {"Vzz_1e21_V_per_m2": -2.57, "asymmetry": 0.0}, "Rh": {"Vzz_1e21_V_per_m2": -5.08, "asymmetry": 0.0}, "Br": {"Vzz_1e21_V_per_m2": 2.18, "asymmetry": 0.0, "Vzz_axis": "along c", "isotope": "79Br", "quadrupole_coupling_size_MHz": 16.3, "highest_NQR_line_MHz": 8.14}}}, "structure": {"cell": {"a": 4.291, "c": 24.647}, "sites": [["Ac", "6c", 0, 0, 0.2678], ["Rh", "3a", 0, 0, 0], ["Br", "3b", 0, 0, 0.5]], "relaxed_in": "r²SCAN+rVV10", "starting_structure": "a calculated one from the Alexandria database"}, "ground_state": {"method": "r²SCAN+rVV10", "program": "dft", "energy_above_hull_meV_per_atom": 0, "magnetic_order": "none"}, "notes_on_the_results": {"notes": ["By Löwdin's projections, Br's p orbital along the axis of Vzz holds 1.74 electrons, and the two across it 1.79 each on average. These counts move charge from anions to cations, so they compare only between sites with like neighbours, and to about 0.03 electron. In our tests an imbalance of under 0.2 electron followed the gradient poorly.", "At Ac and Rh, a coarser mesh of k-points may change the gradient by up to a quarter, or by 0.04 × 10²¹ V/m² where it is small."]}, "run_times": {"this_property": ["r²SCAN+rVV10 single point with electric field gradients, 2 runs (4 atoms): 15 s (3,200 k-points) and 29 s (8,788 k-points) on 16 vCPUs (Intel Xeon).", "r²SCAN+rVV10 single point (4 atoms, 2,048 k-points): 23 s on 4 vCPUs (AMD EPYC).", "Together these used 13 vCPU-minutes."]}}